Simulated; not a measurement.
{"formula": "Pb(IO3)2", "space_group": "P2_1/c", "property": "pair of antisites", "of": {"defect": "I and O on each other's sites", "charge": 0}, "method": {"name": "r²SCAN supercell, relaxed in a fixed cell", "program": "dft", "known_error": "It wasn't checked against measurement; in our tests larger cells changed it by up to 0.52 eV, and may change it by more where the two atoms aren't neighbours or leave their sites."}, "notes": ["Only the neutral defect was calculated, though in a crystal with a gap a charged one may cost less.", "An element's sites are numbered in the order in which the structure lists them.", "The values leave out spin–orbit coupling.", "The remaining notes are on the crystal's structure and ground state.", "The gap in r²SCAN is typically 20 to 30% too narrow, by our tests.", "With spin–orbit coupling a gap in r²SCAN is usually too narrow, so it needn't be nearer the real one than the gap without."], "caution": "The crystal's structure or ground state is in some doubt; see the notes after the results.", "structure": {"cell": {"a": 6.947, "b": 13.269, "c": 7.148, "beta": 116.77}, "sites": [["Pb", "4e", 0.0281, 0.1299, 0.3396], ["I", "4e", 0.3337, 0.6178, 0.8784], ["I", "4e", 0.337, 0.116, 0.972], ["O", "4e", 0.0845, 0.1679, 0.9501], ["O", "4e", 0.1491, 0.5566, 0.9608], ["O", "4e", 0.2685, 0.5175, 0.4461], ["O", "4e", 0.2959, 0.7477, 0.9284], ["O", "4e", 0.3116, 0.1461, 0.7134], ["O", "4e", 0.4175, 0.0943, 0.3815]], "relaxed_in": "r²SCAN", "starting_structure": "a calculated one from the Materials Cloud three-dimensional crystals database, as copied in the data set Massive Atomic Diversity"}, "values": {"energy_to_exchange_two_nearby_atoms_eV": null}, "ground_state": {"method": "r²SCAN", "program": "dft", "energy_above_hull_meV_per_atom": 0, "magnetic_order": "none"}, "notes_on_the_results": {"notes": ["Its energy isn't settled. A pair that lies 0.63 eV above the cheapest fails a check. Of the 53 atoms over 5.0 Å away, it moves 3 by more than the 0.5 Å that is allowed. The largest such move is I's 0.65 Å, so the supercell may be too small for it, or the crystal unstable. In a supercell of 108 atoms that repeats every 12.0 Å, the calculation gave 4.40 eV for the exchange of I2–O5 (1.82 Å). A lone swap's energy in this crystal may be very different, so nothing here counts as a value. A learned potential (PET-OMat) gave DFT its first guess. I2–O3 (1.82 Å), I1–O6 (1.83 Å) and I2–O4 (2.94 Å) don't count, since on relaxing one of the two atoms goes back to its own site. But the exchange of I2–O3 (1.82 Å) then leaves another defect, with an atom of O 1.3 Å from the nearest O site. That takes only about 2.6 eV, on the relaxation's k-points and with no further check, so the crystal may disorder more easily than its swap suggests.", "The remaining notes are on the crystal's structure and ground state.", "The ground state's band edges weren't searched for again with spin–orbit coupling, so its gap with that may be too wide."]}, "run_times": {"this_property": ["The learned potential PET-OMat, relaxations of a supercell with an antisite pair, 2 runs (108 atoms): 4.0 min (4 defect positions) and 5.4 min (13 defect positions) on 16 vCPUs (AMD EPYC).", "r²SCAN relaxation in a fixed cell, 17 runs (108 atoms, 4 k-points): from 43 s (8 steps) to 6.2 min (28 steps) on 16 vCPUs, summing to 54 min.", "r²SCAN single point, 30 runs: from 11 s (36 atoms, 36 k-points) to 2.9 min (108 atoms, 12 k-points, spin-polarised) on 16 vCPUs, summing to 40 min.", "r²SCAN single point (36 atoms, 12 k-points): 26 s on 4 vCPUs (Intel Xeon).", "Together these used 28 vCPU-hours.", "Its runs, timed or not, include those on the perfect crystal."]}}